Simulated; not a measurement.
{"material": "amorphous SiO₂/largely crystalline HfO₂ with an oxide layer of 75% Th and 25% Al", "family": "dipole layers between amorphous silica and largely crystalline hafnia", "design": {"dopant": "Th", "codopant": "Al", "share": 25}, "added_cations_1e14_per_cm2": {"Al": 1.81, "Th": 5.44}, "method": "Learned potentials made this structure. NEP89 quenched the two films, and PET-MAD relaxed them, and then, with every mass set to 25 u, melted the middle of the stack at 5000 K, held it at 3200 K for 4.5 ps, cooled it to 1400 K in 9 ps and then to 100 K, and relaxed it. r²SCAN at 500 eV (PAW, Γ point, dipole correction) then relaxed it for up to 12 steps, towards 0.12 eV/Å. Atoms tagged 0 stayed where the potentials put them, and those tagged 2 moved as one body. The undoped stacks' and crystalline oxides' values were calculated beforehand in the DFT code, with the same PAW files. A threshold shift is the vacuum step of a blank, which is the same stack with a layer of HfO₂, less this stack's.", "check_against_measurements": "This method missed its check: for six elements, differences between mean shifts were 0.32 V off, where 0.25 was allowed and predicting no change gives 0.44. That supports a large change's direction, and not its size. The other quantities are unchecked. Measured with Al alone, in other stacks: +40 mV for each 10¹⁴/cm² (Suarez-Segovia et al., IEEE Electron Device Letters), and +0.12 V for 0.56 nm of its oxide (Zheng et al., IEEE Transactions on Electron Devices, 2022). No measured shift was compared for Th.", "limits": "There is no silicon channel, gate metal or fixed charge, and the layer was put at the interface by hand. The potentials have no explicit long-range electrostatics. PET-MAD's energies favour large dipoles more than r²SCAN's do, so it probably exaggerates differences between layers. The slab's free faces can set its gap. The melt's height is fixed by an assumed volume for each oxide, which the added thickness mostly repeats.", "note": "This is one small glass. Its step scatters from glass to glass by 0.6 to 1.2 V, depending on the layer, so only the mean of many is a prediction. A state's shares are as the DFT code divides it among the atoms, and another division would give other shares.", "zero_of_the_shifts": "The blank only adds HfO₂ to HfO₂, which should shift nothing, yet its vacuum step lies 0.26 ± 0.05 V from that of the stack with no layer, for an unknown cause. So the zero of these shifts is unsure by about that much, and those from the blank were mostly more negative than the measured ones. This layer's mean shift is negative from the blank and positive from the stack with no layer, so the calculation doesn't show which way it moves a threshold.", "threshold_shift_of_all_cells_V": {"mean": -0.252, "standard_error": 0.064, "cells": 127, "mean_from_the_stack_with_no_layer": 0.019}, "r2SCAN": {"vacuum_step_hafnia_less_silica_eV": -1.412, "slab_gap_eV": 4.066, "highest_filled_state_shares": {"Si": 0.0, "O": 0.95, "Hf": 0.05, "Th": 0.0, "Al": 0.0}, "lowest_empty_state_shares": {"Si": 0.0, "O": 0.38, "Hf": 0.55, "Th": 0.07, "Al": 0.0}, "threshold_shift_V": -0.505, "largest_force_left_eV_per_angstrom": 0.11, "dopants": {"Al": {"effective_coordination_number": 3.91, "oxygen_bond_angstrom": 1.767, "share_of_its_oxygens_on_Si": 0.75, "share_of_its_oxygens_on_Hf": 0.0}, "Th": {"effective_coordination_number": 5.72, "oxygen_bond_angstrom": 2.382, "share_of_its_oxygens_on_Si": 0.24, "share_of_its_oxygens_on_Hf": 0.72}}, "Si_O_Si_bridges": 42, "oxygens_on_one_Si": 12, "O_O_bonds": 0}, "structure_from_the_learned_potentials": {"cell_angstrom": [10.5, 10.5, 29.0], "elements": "Si Si O O Si O Si O O O O O Si O O O Si O O O O Si O O Si O O O O O Si O O O O O O Si O O Si O O O Si O O O O O O Si O Si O O O Si O Si Si O Si Si Si Si Si O Si O Si O O O O Hf O Hf O O Hf O O Hf Hf Hf O Hf Hf O Hf O O O O O O O O Hf Hf O O O Hf Hf O Hf O O O O O Hf O O Hf Hf O O O Hf O O O O O Hf O O O Hf Hf O O O O Hf Hf Hf O O O O O Th O O Al O O Th Th O O O O Al O O Th Th O O Th O O", "tags": "11101100101010010100111100111001100011101110011100100000011110100000011022212222111112112111122221212221221222112112221111211121112221221121212111111111111111111111111", "positions_angstrom": [[10.191, 7.975, 11.249], [8.376, 2.522, 10.403], [9.563, 7.343, 9.878], [8.092, 8.083, 7.541], [0.065, 2.27, 8.729], [7.74, 4.112, 14.001], [3.524, 4.917, 7.567], [3.116, 3.634, 6.622], [10.083, 9.549, 11.019], [4.098, 6.416, 5.075], [4.327, 3.611, 11.233], [0.769, 2.7, 5.646], [9.849, 1.571, 15.625], [2.774, 8.664, 6.045], [2.64, 6.227, 7.208], [7.756, 1.394, 9.408], [5.498, 5.743, 5.707], [9.921, 3.008, 10.054], [1.29, 6.825, 5.119], [4.812, 10.078, 5.639], [5.644, 5.119, 12.727], [4.777, 5.193, 11.355], [1.204, 7.49, 11.612], [2.004, 9.821, 10.101], [6.309, 0.128, 5.833], [5.06, 5.32, 7.214], [7.959, 9.193, 14.365], [3.408, 5.996, 11.742], [3.426, 4.258, 9.048], [6.863, 2.955, 7.276], [2.055, 2.389, 6.602], [5.247, 2.238, 9.02], [3.622, 8.521, 12.6], [10.346, 6.828, 7.46], [1.585, 2.335, 8.16], [8.13, 5.674, 8.554], [0.823, 1.207, 11.617], [7.761, 8.076, 13.149], [7.448, 6.63, 13.886], [6.619, 6.899, 5.651], [0.645, 0.114, 10.477], [10.46, 0.704, 9.102], [7.938, 5.565, 11.512], [3.594, 10.123, 8.074], [2.75, 7.057, 5.814], [7.308, 3.678, 10.056], [5.742, 5.726, 10.139], [9.219, 7.758, 12.513], [6.418, 1.572, 5.074], [9.166, 7.465, 5.219], [6.561, 8.454, 12.177], [3.431, 10.082, 6.468], [10.021, 4.987, 5.709], [7.791, 7.989, 5.934], [2.642, 0.963, 6.104], [6.151, 4.342, 5.1], [6.517, 0.387, 7.418], [2.595, 7.301, 12.484], [8.278, 5.541, 18.589], [3.421, 10.476, 9.655], [4.004, 2.895, 9.792], [9.66, 3.036, 7.629], [7.333, 5.274, 9.992], [9.029, 7.041, 8.38], [10.364, 6.546, 5.849], [6.956, 3.012, 5.643], [6.589, 1.735, 8.304], [8.534, 3.008, 5.247], [9.867, 3.431, 6.054], [8.532, 2.144, 11.969], [7.251, 5.274, 12.994], [7.341, 9.453, 5.38], [6.046, 7.4, 23.92], [8.438, 9.149, 21.913], [3.238, 0.399, 23.868], [10.038, 5.65, 19.614], [5.717, 2.15, 22.109], [9.855, 0.396, 22.398], [6.046, 0.4, 23.92], [3.189, 9.151, 21.911], [4.913, 6.96, 16.545], [1.96, 3.924, 20.187], [4.671, 4.119, 20.215], [3.302, 2.47, 19.691], [4.655, 3.631, 16.701], [7.19, 9.149, 23.498], [7.368, 0.386, 19.864], [1.048, 3.251, 17.306], [4.604, 7.4, 22.393], [5.677, 5.282, 17.849], [7.925, 8.779, 19.914], [9.901, 2.012, 18.245], [4.111, 7.311, 20.28], [5.717, 5.649, 22.108], [3.188, 2.151, 21.911], [0.796, 0.396, 23.924], [3.188, 5.653, 21.911], [4.568, 1.886, 17.938], [8.486, 3.901, 23.872], [3.02, 5.57, 19.646], [1.942, 5.647, 23.498], [6.046, 3.901, 23.922], [0.467, 9.148, 22.11], [9.527, 7.535, 20.238], [7.191, 5.649, 23.498], [1.941, 2.147, 23.498], [3.389, 6.654, 17.815], [7.191, 2.149, 23.499], [0.796, 3.898, 23.926], [3.237, 3.899, 23.866], [6.73, 7.248, 19.949], [7.178, 3.133, 19.212], [8.438, 2.151, 21.914], [8.567, 8.504, 16.234], [8.511, 0.747, 16.134], [3.238, 7.4, 23.869], [9.854, 7.397, 22.399], [4.605, 3.901, 22.394], [4.157, 0.526, 20.296], [9.681, 3.836, 20.358], [6.953, 7.205, 16.442], [6.547, 5.235, 19.607], [0.466, 5.648, 22.112], [9.584, 6.757, 15.991], [4.501, 5.339, 15.485], [5.653, 0.392, 15.783], [0.466, 2.148, 22.113], [8.723, 2.094, 19.878], [6.593, 3.025, 16.31], [1.924, 1.614, 18.465], [0.798, 7.397, 23.923], [1.943, 9.146, 23.497], [9.854, 3.897, 22.399], [1.636, 4.718, 15.875], [8.487, 7.4, 23.873], [8.487, 0.398, 23.871], [7.93, 9.276, 17.954], [3.7, 9.19, 19.644], [4.606, 0.401, 22.395], [0.419, 0.144, 18.317], [5.716, 9.15, 22.108], [9.972, 0.231, 20.118], [8.438, 5.652, 21.913], [2.188, 9.538, 18.422], [0.065, 4.926, 17.79], [1.349, 6.888, 16.762], [5.661, 0.367, 12.968], [2.155, 6.622, 13.917], [5.074, 9.413, 12.05], [1.312, 6.579, 19.188], [3.048, 3.981, 18.017], [6.643, 0.921, 17.808], [8.163, 4.94, 16.294], [0.858, 3.49, 13.146], [4.678, 9.925, 10.448], [3.599, 8.434, 15.905], [4.915, 9.586, 18.087], [10.307, 2.191, 12.585], [9.677, 1.344, 14.036], [10.457, 9.001, 17.063], [7.128, 1.231, 14.088], [2.612, 4.347, 13.918], [9.799, 3.177, 15.948], [0.799, 1.119, 16.267], [3.559, 0.082, 16.442], [3.135, 1.57, 10.029], [3.51, 2.604, 15.414]]}, "structure_after_r2SCAN": {"cell_angstrom": [10.5, 10.5, 29.0], "elements": "Si Si O O Si O Si O O O O O Si O O O Si O O O O Si O O Si O O O O O Si O O O O O O Si O O Si O O O Si O O O O O O Si O Si O O O Si O Si Si O Si Si Si Si Si O Si O Si O O O O Hf O Hf O O Hf O O Hf Hf Hf O Hf Hf O Hf O O O O O O O O Hf Hf O O O Hf Hf O Hf O O O O O Hf O O Hf Hf O O O Hf O O O O O Hf O O O Hf Hf O O O O Hf Hf Hf O O O O O Th O O Al O O Th Th O O O O Al O O Th Th O O Th O O", "tags": "11101100101010010100111100111001100011101110011100100000011110100000011022212222111112112111122221212221221222112112221111211121112221221121212111111111111111111111111", "positions_angstrom": [[10.212, 7.98, 11.225], [8.374, 2.528, 10.376], [9.577, 7.365, 9.857], [8.092, 8.083, 7.541], [0.064, 2.265, 8.722], [7.782, 4.119, 13.89], [3.524, 4.917, 7.567], [3.116, 3.634, 6.622], [10.09, 9.558, 11.024], [4.098, 6.416, 5.075], [4.329, 3.617, 11.22], [0.769, 2.7, 5.646], [9.87, 1.587, 15.525], [2.774, 8.664, 6.045], [2.64, 6.227, 7.208], [7.762, 1.394, 9.392], [5.498, 5.743, 5.707], [9.922, 3.01, 10.043], [1.29, 6.825, 5.119], [4.812, 10.078, 5.639], [5.663, 5.134, 12.659], [4.784, 5.205, 11.301], [1.231, 7.501, 11.557], [2.007, 9.818, 10.089], [6.309, 0.128, 5.833], [5.06, 5.32, 7.214], [7.983, 9.206, 14.272], [3.422, 6.016, 11.668], [3.424, 4.256, 9.046], [6.863, 2.955, 7.276], [2.055, 2.389, 6.602], [5.243, 2.235, 9.012], [3.659, 8.526, 12.528], [10.346, 6.828, 7.46], [1.585, 2.335, 8.16], [8.13, 5.674, 8.554], [0.835, 1.219, 11.572], [7.782, 8.082, 13.08], [7.438, 6.642, 13.818], [6.619, 6.899, 5.651], [0.647, 0.11, 10.454], [10.455, 0.696, 9.081], [7.95, 5.597, 11.447], [3.594, 10.123, 8.074], [2.75, 7.057, 5.814], [7.295, 3.675, 10.048], [5.733, 5.722, 10.077], [9.253, 7.734, 12.491], [6.418, 1.572, 5.074], [9.166, 7.465, 5.219], [6.595, 8.446, 12.087], [3.431, 10.082, 6.468], [10.021, 4.987, 5.709], [7.791, 7.989, 5.934], [2.642, 0.963, 6.104], [6.151, 4.342, 5.1], [6.517, 0.387, 7.418], [2.62, 7.317, 12.422], [8.314, 5.575, 18.482], [3.425, 10.472, 9.649], [4.002, 2.89, 9.786], [9.66, 3.036, 7.629], [7.323, 5.272, 9.956], [9.029, 7.041, 8.38], [10.364, 6.546, 5.849], [6.956, 3.012, 5.643], [6.589, 1.735, 8.304], [8.534, 3.008, 5.247], [9.867, 3.431, 6.054], [8.525, 2.14, 11.933], [7.269, 5.293, 12.921], [7.341, 9.453, 5.38], [6.123, 7.448, 23.771], [8.515, 9.197, 21.764], [3.315, 0.447, 23.718], [10.088, 5.683, 19.479], [5.794, 2.198, 21.96], [9.932, 0.444, 22.249], [6.122, 0.448, 23.771], [3.265, 9.198, 21.761], [4.95, 7.01, 16.387], [2.017, 3.976, 20.049], [4.741, 4.161, 20.059], [3.349, 2.516, 19.542], [4.704, 3.686, 16.564], [7.266, 9.197, 23.348], [7.432, 0.423, 19.746], [1.081, 3.302, 17.179], [4.681, 7.448, 22.244], [5.727, 5.317, 17.69], [8.0, 8.82, 19.779], [9.924, 2.019, 18.088], [4.169, 7.353, 20.127], [5.794, 5.697, 21.959], [3.265, 2.198, 21.762], [0.873, 0.444, 23.774], [3.265, 5.701, 21.762], [4.594, 1.935, 17.783], [8.563, 3.948, 23.723], [3.07, 5.627, 19.488], [2.018, 5.694, 23.349], [6.122, 3.948, 23.773], [0.543, 9.196, 21.961], [9.592, 7.578, 20.094], [7.268, 5.697, 23.349], [2.018, 2.195, 23.349], [3.44, 6.697, 17.656], [7.267, 2.196, 23.349], [0.873, 3.945, 23.777], [3.313, 3.947, 23.717], [6.782, 7.304, 19.813], [7.237, 3.148, 19.02], [8.514, 2.198, 21.765], [8.604, 8.522, 16.117], [8.52, 0.781, 16.027], [3.314, 7.448, 23.72], [9.93, 7.445, 22.249], [4.682, 3.948, 22.245], [4.223, 0.569, 20.141], [9.748, 3.867, 20.214], [6.979, 7.265, 16.33], [6.574, 5.295, 19.46], [0.542, 5.695, 21.962], [9.62, 6.78, 15.888], [4.518, 5.38, 15.346], [5.676, 0.455, 15.658], [0.542, 2.196, 21.964], [8.782, 2.147, 19.733], [6.62, 3.07, 16.141], [1.944, 1.671, 18.345], [0.874, 7.445, 23.774], [2.019, 9.194, 23.348], [9.93, 3.945, 22.25], [1.666, 4.746, 15.756], [8.564, 7.448, 23.724], [8.564, 0.446, 23.722], [8.005, 9.315, 17.838], [3.762, 9.234, 19.486], [4.682, 0.449, 22.246], [0.465, 0.173, 18.182], [5.793, 9.198, 21.958], [10.051, 0.283, 19.994], [8.514, 5.699, 21.764], [2.246, 9.604, 18.284], [0.07, 4.928, 17.663], [1.389, 6.941, 16.582], [5.658, 0.378, 12.874], [2.18, 6.641, 13.848], [5.119, 9.418, 11.989], [1.357, 6.598, 19.017], [3.092, 4.024, 17.88], [6.655, 0.935, 17.711], [8.218, 4.944, 16.193], [0.843, 3.511, 13.056], [4.706, 9.92, 10.392], [3.624, 8.472, 15.75], [4.962, 9.623, 17.935], [10.305, 2.213, 12.518], [9.706, 1.33, 13.944], [10.528, 9.03, 16.901], [7.117, 1.316, 14.0], [2.624, 4.35, 13.814], [9.825, 3.197, 15.821], [0.831, 1.147, 16.137], [3.588, 0.131, 16.272], [3.14, 1.565, 10.036], [3.543, 2.662, 15.264]]}, "run_times": ["melt and quench of 2 cells with the learned potential PET-MAD, 64 runs (167 atoms): 3,600 to 5,682 s each on 4 vCPUs (AMD EPYC).", "r²SCAN relaxation, 127 runs (167 atoms): 162 to 1,112 s each on 16 vCPUs (AMD EPYC, Intel Xeon).", "HSE06 single point, 4 runs (167 atoms): 688 to 862 s each on 16 vCPUs (AMD EPYC, Intel Xeon)."]}